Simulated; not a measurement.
{"formula": "K2MnVBr6", "space_group": "P2_1/c", "property": "a calculation that gave no result", "of": {"calculation": "magnetocrystalline anisotropy", "settings": {"functional": "r2SCAN", "self-consistent": false}}, "method": {"name": "magnetocrystalline anisotropy, for the crystal as relaxed in r²SCAN+U+rVV10 (U = 1.7 eV on Mn and 1 eV on V)", "program": "dft"}, "notes": ["The remaining notes are on the crystal's structure and ground state.", "In our tests on five chlorides and bromides, the gap in r²SCAN with a U was up to 1.5 eV too narrow.", "r²SCAN+U+rVV10 can choose the wrong magnetic order, or give one to a crystal that really has none."], "structure": {"cell": {"a": 7.202, "b": 7.484, "c": 12.653, "beta": 124.64}, "sites": [["K", "4e", 0.2751, 0.0736, 0.7502], ["Mn", "2a", 0, 0, 0], ["V", "2d", 0.5, 0, 0.5], ["Br", "4e", 0.1679, 0.0062, 0.2511], ["Br", "4e", 0.2371, 0.6975, 0.0401], ["Br", "4e", 0.3458, 0.2002, 0.0399]], "relaxed_in": "r²SCAN+U+rVV10 (U = 1.7 eV on Mn and 1 eV on V)", "starting_structure": "a calculated one from the Alexandria database"}, "ground_state": {"method": "r²SCAN+U+rVV10", "program": "dft", "energy_above_hull_meV_per_atom": 32, "magnetic_order": "ferromagnetic"}, "notes_on_the_results": {"notes": ["The anisotropy is not settled, since the spins' response to spin–orbit coupling comes out unstable. An unstable response may be the method's fault, or the calculated collinear order may be no minimum."]}, "run_times": {"this_calculation": ["r²SCAN single point with force-theorem magnetic anisotropy, stopped by an error, 3 runs (20 atoms, 24 k-points, spin-polarised): 90 s to 2.9 min each on 16 vCPUs (Intel Xeon), summing to 6.0 min."]}}